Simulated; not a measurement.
{"property": "binding of a point defect to a dislocation", "host": "GaP", "host_structure": "zinc-blende", "dislocation": "perfect 60° dislocation", "burgers_vector": "1/2⟨110⟩, 3.86 Å long", "line": "⟨110⟩", "glide_plane": "{111}", "core": "Ga core", "form": "glide set, with a 5/7 ring and a single period (rings as seen along the line)", "defect": "Sb in place of P", "series": ["Substitutes for P, and its vacancy, at the perfect 60° dislocation (Ga core) in GaP, by defect", "Sb in place of P at the dislocations of GaP, by dislocation"], "definition": "The defect's energy in the perfect crystal less that at its best place found at the core, each over the same cell without it, so that a positive value means attraction. The defect is defined by the atoms added and removed, and may take any shape. The main value has the Fermi level at the middle of each method's own gap, and on each side the charge that HSE06 makes stable there, among those found. The cores' own bands keep their filling.", "cell": "A periodic cell of 576 atoms, 15.4 Å long along the line, has two straight dislocations of opposite sign. Each lies 19 Å from the nearest other, and the cell was strained to cancel its mean stress, except along the line. They were begun undissociated, and the cell is too small for widely split partials. The two cores are chemically unlike, and can carry opposite charges, which shifts each one's electrostatic potential. One dislocation takes the defect.", "method": "Plane-wave PAW DFT in our DFT code, at 0 K, with no vibrations or spin–orbit coupling. Every run has a cutoff of 330 eV (the middle of its fade, and below the program's default for many elements) and Gaussian smearing of 0.01 eV. r²SCAN relaxed the structures, at its own lattice. The values in HSE06 and a dielectric-dependent r²SCAN hybrid (10.7% exact exchange, which is 1/ε∞ in r²SCAN) are single points on those. Each supercell's energy follows our DFT code's search for lower electronic states, magnetic ones included. The reference is a perfect supercell of 576 atoms with the same length along the line. Forces are under 0.02 eV/Å, at the k-point (¼, ¼, ¼). Charged cells have Kumagai and Oba's correction, with r²SCAN's static permittivity (a mean of 11.4), and the two cells are aligned by the potential at the atoms farthest from the cores. A charge counts only where our own test finds its carriers bound to the defect, and not spread through the cell or along a core. A carrier that only a hybrid's own relaxation would trap is missed.", "search": "At the core the learned potential PET-MAD made 57 relaxations, from unlike sites and from random leaps. At each charge of the main search another learned potential relaxed 36 starts. DFT relaxed 20 structures: the lowest of those and some sites picked for their strain or bonding, and at other charges its own lowest and some with a bond opened. The perfect crystal was searched likewise, with 3 in DFT.", "known_errors": "This kind of calculation missed its small check against measurements. In Si, r²SCAN binds neutral O 44% and neutral B 90% more strongly than measured, and neutral Au 53% more weakly, though measurements average over sites. A weaker check of sites, mostly against images of nitride alloys, passed with 9 of 10: in eight cases in GaN, AlN and diamond (four from one experiment) r²SCAN puts the solute on the observed side of the core, as its size alone would, and in GaN it picks the dislocation that gathers more Al, but not the one that gathers more Mg. Binding energies in other hosts, and the charge levels, are unchecked. In 15 repeats, a cell with 1.8 times the atoms changed r²SCAN's binding by 0.025 eV (3%) on average, and by up to 0.08 eV (20%) for a charged dopant in GaAs. In 5, a longer line changed it by 0.016 eV (1%) on average. In 29 random cases, two searches from different seeds, one twice as wide and neither with exchanges of atoms, gave main values within 0.05 eV in 25. For a vacancy and an interstitial in SiC they differed by 0.6 and 0.7 eV (19 and 66%). In 6 cases the energy at some charge differed by over 0.1 eV, so the other charges and the levels are less sure. On 67 bindings in 14 semiconductors, r²SCAN in VASP differed by 0.024 eV (2%) on average, and at most by 0.18 eV (43%), for Cu in InP. That leaves out five in which VASP ended in another spin state, and those in which it gave no value. In 58 tests of r²SCAN, PBEsol and RPBE on small cells, these settings gave forces within 0.5% of those at 600 eV with the default cores.", "charge": {"at_the_core": 0, "in_the_perfect_crystal": 0}, "binding_energy_eV": {"r²SCAN": 0.95, "HSE06": 0.94, "dielectric-dependent r²SCAN hybrid": 0.96}, "agreement": "All find attraction. They span 0.02 eV, or 2% of their mean size.", "by_charge": {"+2": {"r²SCAN at the core": "leaves holes in a band", "r²SCAN in the perfect crystal": "leaves holes in a band"}, "0": {"r²SCAN at the core": "4 Ga at 2.58–2.72 Å, 0.0 μB", "r²SCAN in the perfect crystal": "4 Ga at 2.55–2.56 Å, 0.0 μB", "binding_eV": {"r²SCAN": 0.95, "HSE06": 0.94}}, "−1": {"r²SCAN at the core": "4 Ga at 2.59–2.73 Å, 1.0 μB", "r²SCAN in the perfect crystal": "not calculated"}, "−2": {"r²SCAN at the core": "4 Ga at 2.59–2.74 Å, 0.0 μB, but not stable while the clean core is neutral, so the core itself may hold these carriers", "r²SCAN in the perfect crystal": "leaves electrons in a band"}}, "charge_levels": {"about": "Transitions between the charges that count, in eV above the perfect crystal's valence edge, so with no shallow, hydrogen-like ones. HSE06 has only the charges that r²SCAN makes stable, or nearly so, in or near its gap, at the core or in the crystal. The core's are given only within the window in which the clean core stays neutral, as judged by the clean array's bands and by opening or forming a bond to trap two carriers, with like trials of one. Here it's narrowed by a deeper trap, which separate runs found by relaxing a guest's charged form without the guest.", "r²SCAN": {"crystal's_gap": 1.85, "in_the_perfect_crystal": "none found", "window": [0.22, 1.11], "at_the_core": "none found", "binding_eV_with_the_Fermi_level_at_the_window's_ends": [0.95, 0.96]}, "HSE06": {"crystal's_gap": 2.23, "in_the_perfect_crystal": "none found", "window": [0.28, 1.47], "at_the_core": {"0/−1": 1.43}, "binding_eV_with_the_Fermi_level_at_the_window's_ends": [0.94, 0.98]}}, "by_place": {"about": "r²SCAN's binding at each unlike place that it relaxed, with the charge 0 there and in the perfect crystal.", "columns": ["x from the core's middle (Å)", "y", "the clean site's volume (% over the crystal's)", "nearest atoms", "binding (eV)"], "rows": [[0.0, -3.1, 15.8, "4 Ga at 2.58–2.72 Å", 0.95], [-3.7, -3.3, 4.0, "4 Ga at 2.58–2.63 Å", 0.42], [3.4, -3.3, 4.0, "4 Ga at 2.57–2.65 Å", 0.4], [2.8, -0.1, 1.3, "4 Ga at 2.53–2.67 Å", 0.33], [-2.1, -0.2, 1.7, "4 Ga at 2.49–2.63 Å", 0.1], [8.8, -9.7, 0.2, "4 Ga at 2.56 Å", 0.02, "between the dislocations"], [-0.1, -3.1, 15.8, "4 Ga at 2.58–2.70 Å", -0.32], [-0.5, 3.0, -5.8, "4 Ga at 2.52–2.61 Å", -0.34]]}, "structures_in_r²SCAN": {"about": "Of the main states. Atoms are given in Å from the guest, with z along the line, and at the core y normal to {111}. The crystal's nearest neighbours are 2.36 Å apart. A Löwdin charge depends on its basis, and suits only a comparison of the two places.", "clean_core": {"period_ang": 3.86, "in_7.71_ang_of_line": {"rings_of_3_4_5_or_7_atoms": {"5": 2, "7": 6}, "atoms_without_their_four_usual_neighbours": {"Ga bonded to 1 Ga and 2 P": 2, "Ga bonded to 1 Ga and 3 P": 2}}, "shortest_and_longest_bonds_ang": {"Ga–P": [2.28, 2.56], "Ga–Ga": [2.41, 2.41]}, "least_and_greatest_bond_angle_deg": [93, 143]}, "at_the_core": {"ang_from_the_core's_middle": 3.1, "side": "away from the extra half-plane (stretched)", "clean_site's_Voronoi_volume_percent_over_the_crystal's": 15.8, "clean_site's_neighbours": {"Ga": 4}, "electron's_potential_energy_at_the_clean_site_over_the_far_atoms'_eV": -0.42, "nearest_atoms": "4 Ga at 2.58–2.72 Å", "ang_off_its_site": 0.08, "host_atoms_that_moved_over_0.3_bonds": 0, "Lowdin_charge_e": 0.18, "moment_added_to_the_cell_muB": 0.0, "atoms": ["Sb 0.00 0.00 0.00", "Ga -1.48 0.63 2.02", "Ga -1.49 0.64 -2.13", "Ga -0.07 -2.67 0.11", "Ga 2.62 0.66 0.34", "P -0.06 -0.06 -3.88", "P -0.06 -0.06 3.92", "P 3.57 -0.26 -1.62", "P -2.09 2.94 1.59", "P 1.07 -3.42 -1.81", "P -3.68 -0.28 1.85", "P 1.07 -3.42 2.08", "P -2.35 -3.45 0.04", "P -3.69 -0.28 -2.06", "P 3.56 -0.27 2.29"]}, "in_the_perfect_crystal": {"nearest_atoms": "4 Ga at 2.55–2.56 Å", "ang_off_its_site": 0.0, "host_atoms_that_moved_over_0.3_bonds": 0, "Lowdin_charge_e": 0.22, "moment_added_to_the_cell_muB": 0.0, "relaxation_volume_from_the_cell's_pressure_ang3": 14.6, "atoms": ["Sb 0.00 0.00 0.00", "Ga -1.21 0.85 2.08", "Ga -1.21 0.85 -2.08", "Ga 0.00 -2.56 0.00", "Ga 2.41 0.85 0.00", "P 0.00 0.00 3.90", "P 0.00 0.00 -3.90", "P 3.39 0.00 1.95", "P 1.13 -3.20 1.95", "P 3.39 0.00 -1.95", "P 1.13 -3.20 -1.95", "P 2.26 3.19 0.00", "P -2.26 -3.20 0.00", "P -1.13 3.20 1.96", "P -1.13 3.20 -1.96", "P -3.39 0.00 1.96", "P -3.39 0.00 -1.96"]}}, "run_times": ["r²SCAN relaxation of the host alone in the dipole's cell, with a search for lower electronic states, in our DFT code (576 atoms): 45 s on one H100.", "a search of a defect's sites and shapes, with the learned potential PET-MAD, 2 runs (576 atoms): 164 to 289 s each on 16 vCPUs (AMD EPYC 9755, Intel Xeon).", "r²SCAN relaxation of the defect in the dipole's cell, with a search for lower electronic states, in our DFT code, 20 runs (576 atoms): 43 to 120 s each on one H100.", "relaxations with a learned potential, and not DFT, 7 runs (576 atoms): 4 to 13 s each on one shared H100.", "r²SCAN relaxation of the host after the guest has left, in the dipole's cell, with a search for lower electronic states, in our DFT code, 3 runs (576 atoms): 47 to 54 s each on one H100.", "HSE06 single point of the defect in the dipole's cell, with a search for lower electronic states, in our DFT code, 3 runs (576 atoms): 91 to 95 s each on one H100.", "HSE06 single point of the host alone in the dipole's cell, with a search for lower electronic states, in our DFT code (576 atoms): 85 s on one H100.", "r²SCAN relaxation of carriers that the clean core traps, in the dipole's cell, with a search for lower electronic states, in our DFT code, 6 runs (576 atoms): 64 to 160 s each on one H100.", "HSE06 single point of carriers that the clean core traps, in the dipole's cell, with a search for lower electronic states, in our DFT code, 2 runs (576 atoms): 90 to 91 s each on one H100.", "dielectric-dependent r²SCAN hybrid single point of the defect in the dipole's cell, with a search for lower electronic states, in our DFT code (576 atoms): 116 s on one H100.", "dielectric-dependent r²SCAN hybrid single point of the host alone in the dipole's cell, with a search for lower electronic states, in our DFT code (576 atoms): 116 s on one H100.", "r²SCAN relaxation of the host alone in the perfect supercell, with a search for lower electronic states, in our DFT code (576 atoms): 35 s on one H200.", "r²SCAN relaxation of the defect in the perfect supercell, with a search for lower electronic states, in our DFT code, 3 runs (576 atoms): 42 to 52 s each on one H100.", "HSE06 single point of the defect in the perfect supercell, with a search for lower electronic states, in our DFT code (576 atoms): 90 s on one H100.", "HSE06 single point of the host alone in the perfect supercell, with a search for lower electronic states, in our DFT code (576 atoms): 79 s on one H200.", "dielectric-dependent r²SCAN hybrid single point of the defect in the perfect supercell, with a search for lower electronic states, in our DFT code (576 atoms): 122 s on one H100.", "dielectric-dependent r²SCAN hybrid single point of the host alone in the perfect supercell, with a search for lower electronic states, in our DFT code (576 atoms): 112 s on one H200."]}